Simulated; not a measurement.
{"property": "adsorption energy", "adsorbate": "S", "adsorbate_name": "sulfur atom", "adsorbate_formula": "S", "surface": "bare CoSi₂(111), ending in a Si–Co–Si trilayer", "series": ["Adsorption of single atoms on bare CoSi₂(111), ending in a Si–Co–Si trilayer, changing the element", "Adsorption of S on bare silicides and aluminides, changing the compound"], "definition": "The energy of the slab with one adsorbate, less those of the relaxed clean slab and the free adsorbate, so that a negative one means binding. It has no zero-point, thermal or spin–orbit term.", "method": "Plane-wave PAW DFT, with a dipole correction and Gaussian smearing of 0.2 eV, extrapolated to none. r²SCAN+rVV10 relaxed the slabs at a cutoff of 570 eV with a shifted 3×3 mesh. rev-vdW-DF2, vdW-DF2 and RPBE each relaxed the lowest structure and its references again, with no search of its own (so a looser form may be lower in it) and with the slab scaled to its own lattice, at 510 eV (570 for vdW-DF2). The free adsorbate is in a box, at Γ with 0.01 eV of smearing. The DFT code's cutoffs are the middle of a smooth edge, and its single points have its search for lower electronic states. The slab's runs have no spin, and that with the adsorbate was tested for a magnetic state.", "slab": "The slab was cut from the bulk crystal, with 3 Si–Co–Si trilayers. The lowest is held at the bulk's places. Its cell has 54 Si and 27 Co, and one adsorbate on one side, which is 0.91 per nm².", "search": "The learned potential PET-MAD with D3 and another learned potential proposed poses from 128 starts and 8 further moves. DFT took a few steps in 7 trials, and went on to relax 2. The search didn't look for reactions with the surface or for sites beneath it, which may lie lower. Starts were put in contact, so a barrier may lie between the gas and a structure here.", "known_errors": "This sort of face wasn't checked against measurements. On others r²SCAN+rVV10 mostly bound small adsorbates too strongly, with mean errors of 23% for atoms, radicals and CO on bare metals, 31% for other molecules there and 41% on bare conducting compounds. Against the RPA on its own structures, on Cu, Ru, Mo and TiN, r²SCAN+rVV10 bound molecules more strongly by 0.42 eV on average (44%, in 38 cases), and atoms and radicals by 0.45 eV (12%, in 17). rev-vdW-DF2 did so by 21% and 13%. In 70 random cases, two searches that were at least as thorough as this one differed by over 0.05 eV in five (by up to 1.2 eV, or about 50%), and in a sixth only one of them found a minimum with the molecule whole. So a lower structure is missed in a few per cent or more. In 25 cases, 1.3 to 2 times the area moved the energy by 0.02 eV on average (1%), and 0.19 at most. On ten metallic faces two more held layers moved CO's and O's energies by 0.06 eV on average (2%), and by 0.13 at most.", "adsorption_energy_eV": {"r²SCAN+rVV10": -4.91, "rev-vdW-DF2": -4.69, "vdW-DF2": -3.47, "RPBE": -4.16}, "in_r²SCAN+rVV10": {"geometry": {"about": "A bond here is a distance within 0.4 Å of the sum of two covalent radii, or 0.3 Å with H.", "binding": "It is bonded to 3 Si of the surface, in a hollow with no atom of the next layer beneath it. Within the slab 3 Co–Si bonds opened and 4 Co–Si bonds formed.", "bonds_to_the_surface": {"adsorbate S to surface Si": {"ang": [2.34, 2.34, 2.35], "bond_index_ICOBI": [0.67, 0.67, 0.68]}}, "height_of_its_lowest_S_over_the_outermost_Si_ang": 1.11, "largest_move_in_the_slab_but_for_H_ang": {"Co": 2.59}, "shortest_distance_to_its_periodic_images_ang": 11.26}, "parts_of_the_energy_eV": {"straining_the_slab": 0.6, "joining_the_two_in_those_shapes": -5.51}, "rVV10's_term_within_the_whole_eV": -0.22, "bader_charges_e": {"net_on_the_adsorbate's_atoms": -1.21, "at_its_closest_bonds_before_and_after": {"surface Si": [0.41, 0.57]}}, "work_function_clean_and_covered_eV": [5.33, 5.24], "moments_muB": {"free_adsorbate": 2.0, "clean_slab": 0.0, "slab_with_the_adsorbate": 0.0, "of_which_on_the_adsorbate_by_hirshfeld": 0.0}, "vibrations": {"about": "Harmonic and unscaled. The slab is fixed but for atoms bonded to the adsorbate (unless 6.5 or more times as heavy as their partner), so some modes are partly the slab's. The zero-point change is with all of it fixed. The adsorbed list has only modes with over 12% of their kinetic energy on the adsorbate. Modes against the surface are rough, and those under 100 cm⁻¹ aren't listed.", "rougher_modes_mostly_of_the_slab's_atom_that_also_stretch_the_bond": [{"per_cm": 289, "largest_share_of_one_S–Si_bond's_stretching": 0.35, "share_of_kinetic_energy_on_the_adsorbate": 0.1}], "change_of_zero_point_energy_on_adsorption_eV": 0.04}, "other_relaxed_structures": [{"binding": "It is bonded to 1 Co and 2 Si of the surface, in a hollow with no atom of the next layer beneath it.", "closest_bonds": ["adsorbate S to surface Co, 2.25 Å", "adsorbate S to surface Si, 2.31 Å"], "energy_from_the_same_zero_eV": -4.45}], "structure": {"about": "In Å, from the slab's nearest atom, with z along the outward normal.", "cell_ang": [[11.259, 0.0, 0.0], [-5.629, 9.75, 0.0], [0.0, 0.0, 25.0]], "adsorbate": ["S 0.04 -2.05 1.13"], "nearest_atoms_of_the_slab": ["Si 0.00 0.00 0.00", "Si -1.76 -3.04 0.00", "Si 1.91 -3.13 0.20", "Si -1.84 -0.96 -1.52", "Si 1.92 -0.86 -1.50", "Si -0.05 -4.27 -1.50", "Co 1.84 -3.09 -2.21", "Co 1.87 -5.19 -0.73", "Co 3.68 -2.06 -0.73", "Co -1.85 -5.21 -0.64"]}}, "as_the_other_functionals_relaxed_it": {"rev-vdW-DF2": {"lattice_longer_by_percent": 0.8, "bond_from_its_S_to_Si_ang": 2.35}, "vdW-DF2": {"lattice_longer_by_percent": 3.1, "binding": "It is bonded to 2 Si of the surface. Within the slab 3 Co–Si bonds opened and 4 Co–Si bonds formed.", "bond_from_its_S_to_Si_ang": 2.37}, "RPBE": {"lattice_longer_by_percent": 1.6, "bond_from_its_S_to_Si_ang": 2.35}}, "orbital_levels_from_the_vacuum_eV": {"about": "An empty level within 1.2 eV of the vacuum is left out.", "r²SCAN+rVV10": {"free_adsorbate": {"highest_filled": -6.37, "lowest_empty": -5.07}}}, "runs_below": "They are those on the slab with its adsorbate, and any that ran out of memory. The references' had like inputs, and are left out with their warnings. The first steps were stopped after six on purpose, which the DFT code can call a failure.", "run_times": ["relaxations with a learned potential, and not DFT (82 atoms): 6 s on one shared H100.", "search for poses with the learned potential PET-MAD-S 1.6.0 and D3 (82 atoms): 386 s on 16 vCPUs (AMD EPYC).", "r²SCAN+rVV10 first steps from several poses in the DFT code, 2 runs (82 atoms): 842 to 1,711 s each on 8 vCPUs (AMD EPYC, Intel Xeon).", "r²SCAN+rVV10 forces at displaced structures, for vibrations, in the DFT code (82 atoms): 3,099 s on 8 vCPUs (Intel Xeon).", "r²SCAN+rVV10 single point (82 atoms): 1,824 s on 16 vCPUs (Intel Xeon).", "r²SCAN+rVV10 single point (82 atoms): 456 s on 8 vCPUs (Intel Xeon).", "rev-vdW-DF2 relaxation (82 atoms): 173 s on 8 vCPUs (AMD EPYC).", "rev-vdW-DF2 single point (82 atoms): 93 s on 8 vCPUs (Intel Xeon).", "vdW-DF2 relaxation (82 atoms): 1,271 s on 8 vCPUs (Intel Xeon).", "vdW-DF2 single point (82 atoms): 83 s on 8 vCPUs (AMD EPYC).", "RPBE relaxation (82 atoms): 112 s on 8 vCPUs (AMD EPYC).", "RPBE single point (82 atoms): 61 s on 8 vCPUs (AMD EPYC)."]}